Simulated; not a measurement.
{"formula": "Nb2Mn3Ir", "space_group": "C2", "property": "altermagnetism and spin splitting", "method": {"name": "r²SCAN", "program": "dft", "known_error": "Its classing of a given order agreed with a second analysis for all 137 antiferromagnets in our tests, so it is as sure as the calculated order and structure."}, "notes": ["The values leave out spin–orbit coupling.", "The remaining notes are on the crystal's structure and ground state.", "A non-collinear magnetic order, of which none was calculated, may be lower.", "r²SCAN can give a metal moments that are too large, or that the real one lacks, and can choose the wrong order.", "r²SCAN's large moments on Mn made several metals' volumes over 5% too large in our tests."], "values": {"is_altermagnet": false, "largest_spin_moment_within_a_sphere_μB": 3.07}, "structure": {"cell": {"a": 8.683, "b": 4.967, "c": 5.067, "beta": 124.52}, "sites": [["Nb", "4c", 0.1226, 0, 0.3719], ["Mn", "2a", 0, 0.507, 0], ["Mn", "4c", 0.2438, 0.2713, 0.0005], ["Ir", "2b", 0, 0.5237, 0.5]], "relaxed_in": "r²SCAN", "starting_structure": "a calculated one from the Alexandria database"}, "ground_state": {"method": "r²SCAN", "program": "dft", "energy_above_hull_meV_per_atom": 29, "magnetic_order": "antiferromagnetic"}, "notes_on_the_results": {"notes": ["In the calculated order, spins are opposed in all of the Mn1–Mn2 pairs at 2.42 Å and in all of the Mn2–Mn2 pairs at 2.49 Å. An element's sites are numbered as they come in the structure. The real crystal's pattern can be another.", "It isn't an altermagnet, since a translation takes one spin's atoms to the other's, which makes the two spins' bands the same at every k-point. None of the orders that were searched is one.", "The remaining notes are on the crystal's structure and ground state.", "The crystal's relaxation began in space group C2/m with 6 atoms in the primitive cell, and didn't keep that symmetry.", "Another structure of this formula, one from Alexandria in space group P6_3/mmc, lies 24 meV per atom below the crystal.", "The starting and relaxed structures are both distorted forms of one more symmetric crystal, but about different axes of it. The given structure, and any values by direction, are those of one domain of that distortion. A mixture of domains, or warmth, could average the distortion out."]}}